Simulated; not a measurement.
{"formula": "La6SnGe2Te3", "space_group": "C2/m", "property": "orbital make-up of the electronic states", "method": {"name": "r²SCAN+rVV10, with Löwdin's projections of the states", "program": "our DFT code", "known_error": "In our tests on 61 crystals, our DFT code and VASP agreed within 0.05 eV on a centre and 1 point on a share nine times in ten, but another choice of orbitals often changes a share by 10 to 60% of itself, and typically moves a centre by 0.1 eV, or by 0.3 for an early metal's d and 0.7 for a metal's p."}, "notes": ["Our DFT code projects the states on free atoms' orbitals, made orthogonal by Löwdin's method, and our own script averages over energy, so counts and shares are approximate.", "A shell's centre is the mean energy of the middle 80% of its filled states, over all its element's atoms, and its marks are the means around their 10% and 90% points. Its count includes its share of the bonds, so a formally empty shell has one too.", "Energies are from the Fermi level, and states are counted down to −12 eV, or −17 for La 5d, Sn 5s, Sn 5p, Ge 4s, Ge 4p, Te 5s and Te 5p. A shell may have gaps between its marks, so its centre is a mean and needn't be a level. Weight in a distant band can pull a mark far out, and the centre too.", "Densities of states are of both spins, and are converged to about 5%, except beside narrow peaks and in dips. Those at the Fermi level are averaged over about 0.1 eV, so beside a steep edge they take in its tail.", "The rest of the states lies in shells that aren't named, such as most elements' outer s, or in no orbital, as between the atoms. Most metals' empty p shells aren't projected on, so their neighbours' counts and shares take in part of that weight.", "The d shell of La is wide enough to take in part of the neighbours' states, so its weight in the filled states and at the Fermi level can be too high.", "The f shell of La is empty in the free atom, so its count is mixed in from other states, and its weight in the filled states and at the Fermi level depends much on the projection.", "These states are calculated without spin–orbit coupling, which would split Sn 5p and Te 5p."], "structure": {"cell": {"a": 19.903, "b": 4.524, "c": 9.165, "beta": 103.94}, "sites": [["La", "4i", 0.1658, 0, 0.1021], ["La", "4i", 0.1728, 0, 0.569], ["La", "4i", 0.4927, 0, 0.7518], ["Sn", "2a", 0, 0, 0], ["Ge", "4i", 0.3322, 0, 0.6648], ["Te", "2c", 0, 0, 0.5], ["Te", "4i", 0.335, 0, 0.1675]], "relaxed_in": "r²SCAN+rVV10", "starting_structure": "a calculated one from the Alexandria database"}, "values": {"filled_shells": {"La 5d": {"electrons_per_atom": 2.0, "centre_eV": null, "lower_mark_eV": null, "upper_mark_eV": -0.4}, "La 4f": {"electrons_per_atom": 0.1, "centre_eV": -1.25, "lower_mark_eV": -4.2, "upper_mark_eV": -0.3}, "Sn 5s": {"electrons_per_atom": 1.3, "centre_eV": -6.36, "lower_mark_eV": -6.5, "upper_mark_eV": -5.6}, "Sn 5p": {"electrons_per_atom": 3.0, "centre_eV": -0.79, "lower_mark_eV": -1.8, "upper_mark_eV": -0.3}, "Ge 4s": {"electrons_per_atom": 1.4, "centre_eV": -7.13, "lower_mark_eV": -7.3, "upper_mark_eV": -6.7}, "Ge 4p": {"electrons_per_atom": 3.1, "centre_eV": -0.84, "lower_mark_eV": -1.7, "upper_mark_eV": -0.4}, "Te 5s": {"electrons_per_atom": 1.6, "centre_eV": -11.29, "lower_mark_eV": -11.4, "upper_mark_eV": -11.2}, "Te 5p": {"electrons_per_atom": 4.5, "centre_eV": -3.03, "lower_mark_eV": -3.7, "upper_mark_eV": -2.1}}, "states_at_the_fermi_level_per_eV_per_atom": 0.11, "mean_states_per_eV_per_atom_in_ranges_from_the_fermi_level": {"−1.5 to 0 eV": 0.99, "−0.3 to 0 eV": 0.29, "0 to 0.3 eV": 0.11, "0 to 1.5 eV": 0.37}, "shares_at_the_fermi_level_percent": {"La 5d": 49, "Sn 5p": 18, "Ge 4p": 13, "La 4f": 9, "Te 5p": 8, "the rest": 2}, "states_at_the_fermi_level_per_eV_per_atom_of_its_element": {"La 5d": 0.11, "La 4f": 0.019, "Sn 5s": 0.0, "Sn 5p": 0.24, "Ge 4s": 0.0, "Ge 4p": 0.088, "Te 5s": 0.0, "Te 5p": 0.035}}, "ground_state": {"method": "r²SCAN+rVV10", "program": "our DFT code", "energy_above_hull_meV_per_atom": 21, "magnetic_order": "none"}, "notes_on_the_results": {"notes": ["Part of La 5d lies far down, among the s bands, which pull its lower mark down to −6.8 eV, and can pull its centre too, which comes out at −1.93 eV, so neither is given as a value.", "Within 1.5 eV of the Fermi level the density of states, per eV and atom and averaged over about 0.1 eV, is highest (1.78) at −0.60 eV. It stays above half of that from −1.28 to −0.38 eV. Within 1.5 eV of the Fermi level it is lowest (0.089) at +0.05 eV."]}, "run_times": {"this_property": ["Our DFT code, r²SCAN+rVV10 single point with density of states (12 atoms, 256 k-points, 1,800-point k-mesh for the density of states): 3.1 min on 16 vCPUs (AMD EPYC)."]}}